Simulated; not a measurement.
{"formula": "Rh5GaB2", "space_group": "Immm", "property": "magnetic moments under pressure", "method": {"name": "r²SCAN, from cells of slightly less and more volume with the shape and atoms relaxed, at 0 K", "program": "dft", "known_error": "In our tests of r²SCAN on three strongly magnetic metals, the net moment's fall with pressure was within 12% of the measured one in two of them, but three times too small in YFe₂, and in 29 crystals whose d ln m/d ln V was 1 or more, another meta-GGA found no magnetic order in half, and typically differed by a factor of two in the rest."}, "caution": "The crystal's structure or ground state is in some doubt; see the notes after the results.", "values": {"log_moment_slope_with_log_volume": null, "hydrostatic_bulk_modulus_GPa": 233}, "structure": {"cell": {"a": 2.873, "b": 5.535, "c": 12.266}, "sites": [["Rh", "2a", 0, 0, 0], ["Rh", "8l", 0, 0.2531, 0.348], ["Ga", "2d", 0.5, 0, 0.5], ["B", "4i", 0, 0, 0.214]], "relaxed_in": "r²SCAN", "starting_structure": "a calculated one from the Alexandria database"}, "ground_state": {"method": "r²SCAN", "program": "dft", "energy_above_hull_meV_per_atom": 23, "magnetic_order": "antiferromagnetic", "kind_of_order_is_decided_in_this_method": false}, "notes_on_the_results": {"notes": ["With 2% less and more volume (steps of 0.02 in ln V), and the shape and atoms relaxed, in the same magnetic order, the pressure changes by +4.90 and −4.41 GPa, which is a bulk modulus of 233 GPa. Each 1% of volume changes a by 0.47%, b by 0.27% and c by 0.26%.", "The moments are too weak for a slope, at 0.033 μB per atom. From the squeezed cell to the stretched one, the integral of the spin density's size is 0.013, 0.033 and 0.047 μB per atom.", "The remaining notes are on the crystal's structure and ground state.", "The magnetic order is undecided, since the lowest states are too close to rank with confidence. DFT often gives a metal weak moments that the real one lacks, so this one's may not be real."]}, "run_times": {"this_property": ["r²SCAN relaxation in a fixed cell, 8 runs (16 atoms, 480 k-points, spin-polarised): from 43 s to 4.1 min (both of those: 3 steps) on 16 vCPUs, summing to 13 min."]}}